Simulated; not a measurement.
{"formula": "Cu7Ag", "space_group": "I4/mmm", "property": "plasma frequency and Fermi velocity", "method": {"name": "r²SCAN", "program": "The DFT code and BoltzTraP2 26.3.1", "known_error": "In our tests on 28 metals, its plasma frequencies missed the measured ones by 13% in the median and were mostly too high, most of all in the magnets Fe and FeSn, at 1.7 and 2.6 times the measured."}, "notes": ["BoltzTraP2 interpolated the bands from 3344 irreducible k-points. The sums over the Fermi surface are at 300 K, without spin–orbit coupling. The plasma frequency is Drude's, unscreened. All electrons are taken to have one mean free path λ, which isn't calculated. Correlations that make electrons heavier are left out."], "structure": {"cell": {"a": 3.659, "c": 14.571}, "sites": [["Cu", "2a", 0, 0, 0], ["Cu", "4e", 0, 0, 0.2501], ["Cu", "8g", 0, 0.5, 0.1314], ["Ag", "2b", 0, 0, 0.5]], "relaxed_in": "r²SCAN", "starting_structure": "a calculated one from the Open Quantum Materials Database"}, "values": {"plasma_frequency_eV": 8.79, "rms_fermi_velocity_1e5_m_per_s": 11.3, "resistivity_times_mean_free_path_1e-16_ohm_m2": 7.33, "lowest_plasma_frequency_eV": 8.76, "highest_plasma_frequency_eV": 8.8, "resistivity_times_mean_free_path_along_best_axis_1e-16_ohm_m2": 7.28, "resistivity_times_mean_free_path_along_worst_axis_1e-16_ohm_m2": 7.41}, "ground_state": {"method": "r²SCAN", "program": "dft", "energy_above_hull_meV_per_atom": 55, "magnetic_order": "none"}, "notes_on_the_results": {"notes": ["The plasma frequency is 8.80 eV in the ab plane and 8.76 along c, with a root mean square of 8.79. On their own k-mesh, these sums have 0.28 states per eV and atom at the Fermi level.", "The resistivity times λ is 7.28 × 10⁻¹⁶ Ω m² in the ab plane and 7.41 along c, with a harmonic mean of 7.33."]}, "run_times": {"this_property": ["r²SCAN single point with band energies, 2 runs (8 atoms, 512 k-points): 14 s (bands at 87 k-points) and 19 s (bands at 212 k-points) on 4 vCPUs (AMD EPYC).", "r²SCAN single point with band energies, 11 runs (8 atoms, 512 k-points): from 10 s (bands at 320 k-points) to 25 s (bands at 836 k-points) on 16 vCPUs (AMD EPYC), summing to 2.8 min.", "BoltzTraP2, band interpolation and Boltzmann transport, 4 runs (8 atoms, 6 bands): from 13 s (525 irreducible k-points) to 26 s (1,380 irreducible k-points) on 4 vCPUs (AMD EPYC), summing to 68 s.", "BoltzTraP2, band interpolation and Boltzmann transport (8 atoms, 6 bands, 3,344 irreducible k-points): 59 s on 32 vCPUs (Intel Xeon).", "Together these used 84 vCPU-minutes."]}}